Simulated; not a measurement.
{"formula": "Mn2AlCr3S8", "space_group": "R-3m", "property": "band gap", "method": {"name": "HSE06, without phonons or spin–orbit coupling", "program": "dft", "known_error": "In our tests on 44 magnetic insulators of 3d metals, HSE06 missed the measured gap, mostly an edge of absorption, by 0.7 eV on average, and was usually too wide."}, "notes": ["Whether the gap is direct is judged in the zone of the magnetic cell, which is twice as large as the crystal's primitive cell and folds its bands.", "HSE06 can open a false gap in a magnetic chalcogenide, pnictide or intermetallic compound of V, Cr, Fe, Co or Ni that is really a metal, or make a real gap far too wide: in one of our tests three times the measured one.", "The remaining notes are on the crystal's structure and ground state.", "r²SCAN can choose the wrong magnetic order, or give one to a crystal that really has none."], "values": {"band_gap_eV": 2.32, "gap_type": "indirect", "least_direct_gap_eV": 2.48}, "structure": {"cell": {"a": 7.162, "c": 17.458}, "sites": [["Mn", "6c", 0, 0, 0.3757], ["Al", "3a", 0, 0, 0], ["Cr", "9d", 0.5, 0, 0.5], ["S", "6c", 0, 0, 0.2383], ["S", "18h", 0.1518, 0.8482, 0.0864]], "relaxed_in": "r²SCAN", "starting_structure": "a calculated one, made by putting other elements into a structure from the Materials Project or the Crystallography Open Database and relaxing it with the learned potential PET-OMat"}, "ground_state": {"method": "r²SCAN", "program": "dft", "energy_above_hull_meV_per_atom": 0, "band_gap_eV": 1.46, "magnetic_order": "antiferromagnetic"}, "run_times": {"this_property": ["HSE06 single point with band energies (28 atoms, 16 k-points, bands at 2 k-points, spin-polarised): 58 s on 16 vCPUs (AMD EPYC)."]}}